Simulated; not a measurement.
{"formula": "MnMoSe4", "space_group": "P-6m2", "property": "refractive index and optical absorption", "method": {"name": "r²SCAN+rVV10 by independent particles, moved to HSE06's gap, without excitons, local fields, phonons or spin–orbit coupling", "program": "dft", "known_error": "We have no test on magnets, and in our tests on 54 other crystals with direct gaps over 1.2 eV, it missed the refractive index measured below the gap by 3% on average."}, "notes": ["In a magnet one shift for all transitions is crude, and those within an ion's own shell, which colour many such crystals, are missing. Its magnetic order, with its orbitals, has less symmetry than the given structure, and so adds to any difference between polarisations. Domains, or warmth, would average that part out. Local fields would lower the index and the absorption most for light polarised perpendicular to its layers. In our tests on four layered semiconductors, that index less the one within the layers was 0.2 to 0.6 too high, so a large birefringence may be half the real one, and a small one many times too small or of the wrong sign.", "HSE06 can hold up moments and open a false gap in a compound that is really a metal, as many with one d electron or a mixed valence are.", "The onsets share the error of HSE06's gap. In our tests on 44 magnetic insulators of 3d metals, HSE06 missed the measured gap, mostly an edge of absorption, by 0.7 eV on average, and was usually too wide.", "The remaining notes are on the crystal's structure and ground state.", "Without a U, the gap in r²SCAN+rVV10 of a compound with moments on an open d shell can be several times too narrow.", "r²SCAN+rVV10 can choose the wrong magnetic order, or give one to a crystal that really has none."], "caution": "Some of these results are doubtful; see the notes after them.", "structure": {"cell": {"a": 3.356, "c": 12.739}, "sites": [["Mn", "1a", 0, 0, 0], ["Mo", "1d", "1/3", "2/3", 0.5], ["Se", "2g", 0, 0, 0.3712], ["Se", "2h", "1/3", "2/3", 0.1184]], "relaxed_in": "r²SCAN+rVV10", "starting_structure": "a calculated one from the Open Quantum Materials Database"}, "values": {"refractive_index_at_long_wavelengths": 3.64, "electronic_permittivity": 13.2, "refractive_index_at_589_nm": 4.27, "refractive_index_at_589_nm_by_polarisation": {"across c": 4.54, "along c": 3.68}, "birefringence_at_long_wavelengths": 0.553, "birefringence_at_589_nm": 1.016, "abbe_number": null, "onset_of_direct_absorption_at_1_per_μm_eV": 1.43, "onset_above_band_gap_eV": 0.79, "onset_of_direct_absorption_at_10_per_μm_eV": 1.79, "direct_absorption_at_589_nm_per_μm": 25, "efficiency_of_an_ideal_solar_cell_0.5_μm_thick_by_direct_absorption_percent": 11.6}, "ground_state": {"method": "r²SCAN+rVV10", "program": "dft", "energy_above_hull_meV_per_atom": 75, "magnetic_order": "antiferromagnetic"}, "notes_on_the_results": {"notes": ["Every transition is moved up by 0.38 eV, which makes the least direct gap 0.99 eV, as in HSE06. The band gap in HSE06 is 0.64 eV, and without phonons nothing is absorbed between the two.", "The transition across r²SCAN+rVV10's least direct gap is forbidden or nearly so: its Kane energy 2|p|²/m is under 0.01 eV. The first transition at that point whose mean Kane energy is 1 eV or more lies 0.88 eV higher.", "Direct absorption that is under 1 per μm, but can still matter in a thick piece, begins at the least direct gap of 0.99 eV.", "Some polarisation reaches 1 per μm at 1.21 eV, and at 1.51 eV all of them do, a spread of 0.30 eV. By axis, it is first reached at 1.49 eV across c and 1.21 eV along c.", "Up to 8 eV, the mean ε₂, smoothed by 0.1 eV, has peaks of 20 at 3.0 eV and 12 at 4.4 eV.", "Light of 589 nm lies above the direct gap, so the index there is the real part of a complex one, which we haven't tested and which can change fast with the wavelength. The mean index doesn't rise from 656 nm to 486, where it is 4.63 and 4.17, so it has no Abbe number.", "Sunlight (AM1.5G) offers 61.1 mA/cm² above the band gap of 0.64 eV, of which a film 500 nm thick on a mirror, with no reflection at its front, absorbs 35.3 by direct transitions. With only the radiative loss of a perfect absorber with that gap, a film's efficiency would be 11.6%. With so indirect a gap a real film also absorbs with a phonon's help, as silicon does, and could be far more efficient.", "The order of its spins splits polarisations that the given structure makes alike, so the spread of the onsets is unsure, and the birefringence may owe something to that order.", "The remaining notes are on the crystal's structure and ground state.", "A non-collinear magnetic order, of which none was calculated, is likely to be lower.", "In its magnetic order, a distortion strains the crystal by up to 0.2% and shifts atoms by up to 0.04 Å, which is averaged out in the structure that is given."]}, "run_times": {"this_property": ["HSE06 single point with band energies, 2 runs (24 atoms, 18 k-points, bands at 8 k-points, spin-polarised): 2.2 to 3.0 min each on 32 vCPUs (AMD EPYC).", "PBEsol+U single point, 4 runs (24 atoms, 9 k-points, spin-polarised): 24 to 28 s each on 4 vCPUs (AMD EPYC), summing to 1.7 min.", "PBEsol+U search for the lowest filling of the orbitals (24 atoms, 9 k-points, spin-polarised, light settings): 23 min on 4 vCPUs (AMD EPYC).", "r²SCAN+rVV10 single point with independent-particle optics (24 atoms, 80 k-points, 40-point k-mesh for the optics, 321 bands, k·p interpolation between the k-points, spin-polarised): 2.6 min on 16 vCPUs (AMD EPYC).", "r²SCAN+rVV10 single point with independent-particle optics (24 atoms, 80 k-points, 1 k-point for the optics, 74 empty bands, spin-polarised): 1.9 min on 16 vCPUs (AMD EPYC).", "Together these used 5.6 vCPU-hours."]}}